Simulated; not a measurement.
{"formula": "NiIrGa", "space_group": "P3m1", "property": "relaxed structure and formation energy", "method": {"name": "r²SCAN", "program": "our DFT code", "known_error": "On magnetic metals in our tests, it missed measured formation enthalpies by 0.08 eV per atom and volumes by 2% on average. Its competing phases and elements may have used any of our builds. Put on one zero, their energies agreed within 0.13 meV per atom in nine of ten, but about one magnetic run in fifty ended in another state."}, "notes": ["A learned potential took the relaxation's first steps, and DFT finished it. No distortion of lower symmetry was looked for, except any that an order of spins or orbitals brings, so the crystal may be unstable against one.", "The values with spin–orbit coupling rest on a further run, with no atom moved and the spins started along c. All the others leave it out. In our tests on six compounds, our DFT code and VASP differed by 0.01 eV per atom on average in the coupling's effect on the formation energy.", "The hull is built from a list of measured and predicted phases of these elements, in the same method. Most of those were relaxed by a learned potential and then loosely by DFT, which in a few left the potential's cell as it was.", "In our tests the cohesive energies of 22 transition metals missed by 0.4 eV per atom on average, and a compound carries its elements' errors in proportion.", "The states at the Fermi level are averaged over about 0.1 eV.", "A label such as Ni1 counts that element's sites, in the structure's order.", "The formation energy is relative to ferromagnetic fcc Ni, fcc Ir and α-Ga.", "r²SCAN can give a metal moments that are too large, or that the real one lacks, and can choose the wrong order."], "values": {"formation_energy_eV_per_atom": -0.291, "energy_above_hull_meV_per_atom": 34, "cohesive_energy_eV_per_atom": 5.16, "band_gap_eV": 0.0, "states_at_fermi_level_per_eV_per_atom": 0.51, "unenhanced_sommerfeld_coefficient_mJ_per_K2_per_mol_of_atoms": 1.21, "density_g_per_cm3": 13.82, "volume_Å3_per_atom": 12.84, "magnetic_order": "ferromagnetic", "kind_of_order_is_decided_in_this_method": true, "net_moment_μB_per_formula_unit": 0.49, "formation_energy_with_spin_orbit_eV_per_atom": -0.278, "band_gap_with_spin_orbit_eV": 0.0, "states_at_fermi_level_with_spin_orbit_per_eV_per_atom": 0.55, "dimensions_of_bonding": 3, "is_polar": true, "nearest_neighbours_Å": {"Ir–Ga": 2.48, "Ni–Ga": 2.48, "Ni–Ir": 2.51}, "neighbours": {"Ni1": "5 Ir (1 at 2.51, 3 at 2.58 and 1 at 2.64 Å), 3 Ni at 2.56 Å and 6 Ga (3 at 2.85 and 3 at 2.90 Å)", "Ni2": "5 Ga (3 at 2.48, 1 at 2.53 and 1 at 2.63 Å), 3 Ni at 2.56 Å and 3 Ir at 2.89 Å", "Ir1": "5 Ni (1 at 2.51, 1 at 2.64 and 3 at 2.89 Å), 6 Ga (3 at 2.59 and 3 at 2.61 Å) and 3 Ir at 2.94 Å", "Ir2": "5 Ga (1 at 2.48, 3 at 2.49 and 1 at 2.67 Å), 3 Ni at 2.58 Å and 3 Ir at 2.94 Å", "Ga1": "6 Ir (3 at 2.49 and 3 at 2.61 Å) and 5 Ni (1 at 2.53, 1 at 2.63 and 3 at 2.90 Å)", "Ga2": "6 Ni (3 at 2.48 and 3 at 2.85 Å) and 5 Ir (1 at 2.48, 3 at 2.59 and 1 at 2.67 Å)"}, "shortest_distances_of_other_pairs_Å": {"Ga–Ga": 3.12}, "lowest_mixture_of_other_formulas": [{"formula": "NiIr6Ga5", "space_group": "Immm", "share_of_atoms": 0.571, "formation_energy_eV_per_atom": -0.382, "structure_is_from": "Alexandria"}, {"formula": "Ni3Ga", "space_group": "Pm-3m", "share_of_atoms": 0.381, "formation_energy_eV_per_atom": -0.278, "structure_is_from": "the Materials Project"}, {"formula": "Ir", "share_of_atoms": 0.048}], "energy_above_that_mixture_meV_per_atom": 34}, "structure": {"cell": {"a": 4.154, "c": 5.156}, "sites": [["Ni", "1a", 0, 0, 0], ["Ni", "1b", "1/3", "2/3", 0.1757], ["Ir", "1a", 0, 0, 0.4875], ["Ir", "1c", "2/3", "1/3", 0.8162], ["Ga", "1b", "1/3", "2/3", 0.6853], ["Ga", "1c", "2/3", "1/3", 0.298]], "relaxed_in": "r²SCAN", "before_relaxation": {"source": "a calculated one from the Alexandria database", "space_group": "P3m1", "cell": {"a": 4.198, "c": 5.212}, "sites": [["Ni", "1a", 0, 0, 0], ["Ni", "1b", "1/3", "2/3", 0.1783], ["Ir", "1a", 0, 0, 0.4886], ["Ir", "1c", "2/3", "1/3", 0.8144], ["Ga", "1b", "1/3", "2/3", 0.6879], ["Ga", "1c", "2/3", "1/3", 0.2961]]}}, "notes_on_the_results": {"notes": ["Another structure of this formula, one from Alexandria in space group C2/m, lies 16 meV per atom below the crystal. That structure has a formation energy of −0.307 eV per atom and 12.9 Å³ per atom, and is listed with 6 atoms in its primitive cell. On its own mesh of k-points, that structure's gap is zero in r²SCAN."]}, "run_times": {"relaxation_and_ground_state": ["The learned potential PET-OMat, first guess at the structure, which DFT may not use (6 atoms): 9 s on 4 vCPUs (AMD EPYC).", "Our DFT code, r²SCAN single point, 7 runs: from 6 s (6 atoms, 144 k-points, spin-polarised) to 22 s (6 atoms, 1,152 k-points, spin-polarised) on 4 vCPUs (AMD EPYC), summing to 78 s.", "Our DFT code, r²SCAN single point, 7 runs (spin-polarised): from 10 s (12 atoms, 576 k-points) to 38 s (24 atoms, 144 k-points, light settings) on 16 vCPUs (AMD EPYC), summing to 2.4 min.", "Our DFT code, r²SCAN relaxation, 2 runs (spin-polarised): 10 s (6 atoms, 525 k-points, 5 steps) and 10 s (12 atoms, 243 k-points, 4 steps) on 16 vCPUs.", "Our DFT code, r²SCAN single point with band energies (6 atoms, 1,152 k-points, bands at 330 k-points, spin-polarised): 24 s on 16 vCPUs (Intel Xeon).", "Our DFT code, r²SCAN single point with density of states (6 atoms, 288 k-points, 2,304-point k-mesh for the density of states, spin-polarised): 9 s on 16 vCPUs (AMD EPYC).", "Our DFT code, r²SCAN+SOC single point with density of states (6 atoms, 288 k-points, 2,304-point k-mesh for the density of states): 18 s on 16 vCPUs (AMD EPYC).", "Together these used 63 vCPU-minutes."]}}